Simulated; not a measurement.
{"series": "Core levels of the products of the adsorption of SiMe3Cl on Ru(0001)", "what_changes": "how the surface is ended", "about": "These values are gathered from the members' own records, and the series may have further members that aren't given here. A pair of members is compared in the methods that have both. The methods disagree on it if two put it in opposite orders, each by more than any stated margin, and it's otherwise too close to tell if one is within that margin. Signs are counted likewise. A percentage is null where the mean size is within the margin. Agreement between methods doesn't show that they're right.", "quantities": [{"quantity": "Si 2p3/2 binding energy from the Fermi level, in eV", "methods_and_checks": ["Plane-wave PAW DFT in VASP 6.6.1, as the difference of total energies with and without a core hole, corrected on a surface for the hole's periodic images. Each functional takes the same structure, which r²SCAN+rVV10 in our DFT code relaxed, mostly from a learned potential's proposal. Each element's binding energies are tied to one measured line, so the functionals' agreement on their size shows little, and it's their changes between members that test them. The runs have a frozen core, and on our test molecules r²SCAN's 2p shifts of Al, Si, P and S were on average 6 to 7% larger than all-electron PySCF's, by up to 0.6 eV, and some metals' were off by as large a share or more. A small shift whose initial- and final-state parts nearly cancel can be off by a larger one. A member with unlike atoms of an element gives the sort that its note names. Unless the quantity names an element, that atom can be of another element from one member to the next, as the one that binds comes first. Outside metals each face has its own zero, its vacuum level, so a change of binding energy between faces includes that of their potentials, and spectra wouldn't show it as it stands. Members can differ in their site and coverage, and their own records have the known errors."], "members": [{"member": "bare Ru(0001)", "note": "2p3/2 of Si in C3H9Si, bonded to 3 C, and to 3 Ru of the surface; its sort is unchecked against measurements", "r²SCAN": 99.66, "RPBE": 99.69, "PBEsol": 99.72}, {"member": "Ru(0001), with a quarter layer of O in hcp hollows (2×2)", "note": "2p3/2 of Si in C3H9Si, bonded to 3 C, and to O of the surface; its sort is unchecked against measurements", "r²SCAN": 100.4, "RPBE": 100.45, "PBEsol": 100.38}], "agreement": {"margin": 0.1, "all methods": {"on_each_member's_sign": {"agree": 2, "disagree": 0}, "on_each_pair's_order": {"agree": 1, "disagree": 0}}, "RPBE against r²SCAN": {"on_each_member's_sign": {"agree": 2, "disagree": 0}, "on_each_pair's_order": {"agree": 1, "disagree": 0}, "mean_difference": 0.04, "mean_absolute_difference_as_percent_of_the_mean_size": 0.0, "mean_absolute_difference_in_changes_between_members_as_percent_of_their_mean_size": 2.7}, "PBEsol against r²SCAN": {"on_each_member's_sign": {"agree": 2, "disagree": 0}, "on_each_pair's_order": {"agree": 1, "disagree": 0}, "mean_difference": 0.02, "mean_absolute_difference_as_percent_of_the_mean_size": 0.0, "mean_absolute_difference_in_changes_between_members_as_percent_of_their_mean_size": 10.8}}}, {"quantity": "shift from free SiMe3Cl's Si bonded to 3 C and Cl, in eV", "methods_and_checks": ["Plane-wave PAW DFT in VASP 6.6.1, as the difference of total energies with and without a core hole, corrected on a surface for the hole's periodic images. Each functional takes the same structure, which r²SCAN+rVV10 in our DFT code relaxed, mostly from a learned potential's proposal. Each element's binding energies are tied to one measured line, so the functionals' agreement on their size shows little, and it's their changes between members that test them. The runs have a frozen core, and on our test molecules r²SCAN's 2p shifts of Al, Si, P and S were on average 6 to 7% larger than all-electron PySCF's, by up to 0.6 eV, and some metals' were off by as large a share or more. A small shift whose initial- and final-state parts nearly cancel can be off by a larger one. A member with unlike atoms of an element gives the sort that its note names. Unless the quantity names an element, that atom can be of another element from one member to the next, as the one that binds comes first. Outside metals each face has its own zero, its vacuum level, so a change of binding energy between faces includes that of their potentials, and spectra wouldn't show it as it stands. Members can differ in their site and coverage, and their own records have the known errors."], "members": [{"member": "bare Ru(0001)", "note": "2p3/2 of Si in C3H9Si, bonded to 3 C, and to 3 Ru of the surface; counted from free SiMe3Cl's Si bonded to 3 C and Cl; its sort is unchecked against measurements", "r²SCAN": -2.21, "RPBE": -2.25, "PBEsol": -2.0}, {"member": "Ru(0001), with a quarter layer of O in hcp hollows (2×2)", "note": "2p3/2 of Si in C3H9Si, bonded to 3 C, and to O of the surface; counted from free SiMe3Cl's Si bonded to 3 C and Cl; its sort is unchecked against measurements", "r²SCAN": -1.3, "RPBE": -1.34, "PBEsol": -1.21}], "agreement": {"margin": 0.1, "all methods": {"on_each_member's_sign": {"agree": 2, "disagree": 0}, "on_each_pair's_order": {"agree": 1, "disagree": 0}}, "RPBE against r²SCAN": {"on_each_member's_sign": {"agree": 2, "disagree": 0}, "on_each_pair's_order": {"agree": 1, "disagree": 0}, "mean_difference": -0.04, "mean_absolute_difference_as_percent_of_the_mean_size": 2.3, "mean_absolute_difference_in_changes_between_members_as_percent_of_their_mean_size": 0.0}, "PBEsol against r²SCAN": {"on_each_member's_sign": {"agree": 2, "disagree": 0}, "on_each_pair's_order": {"agree": 1, "disagree": 0}, "mean_difference": 0.15, "mean_absolute_difference_as_percent_of_the_mean_size": 8.5, "mean_absolute_difference_in_changes_between_members_as_percent_of_their_mean_size": 13.2}}}, {"quantity": "Cl 2p3/2 binding energy from the Fermi level, in eV", "methods_and_checks": ["Plane-wave PAW DFT in VASP 6.6.1, as the difference of total energies with and without a core hole, corrected on a surface for the hole's periodic images. Each functional takes the same structure, which r²SCAN+rVV10 in our DFT code relaxed, mostly from a learned potential's proposal. Each element's binding energies are tied to one measured line, so the functionals' agreement on their size shows little, and it's their changes between members that test them. The runs have a frozen core, and on our test molecules r²SCAN's 2p shifts of Al, Si, P and S were on average 6 to 7% larger than all-electron PySCF's, by up to 0.6 eV, and some metals' were off by as large a share or more. A small shift whose initial- and final-state parts nearly cancel can be off by a larger one. A member with unlike atoms of an element gives the sort that its note names. Unless the quantity names an element, that atom can be of another element from one member to the next, as the one that binds comes first. Outside metals each face has its own zero, its vacuum level, so a change of binding energy between faces includes that of their potentials, and spectra wouldn't show it as it stands. Members can differ in their site and coverage, and their own records have the known errors."], "members": [{"member": "bare Ru(0001)", "note": "2p3/2 of Cl, bonded to 3 Ru of the surface; its sort is unchecked against measurements", "r²SCAN": 198.92, "RPBE": 198.98, "PBEsol": 199.04}, {"member": "Ru(0001), with a quarter layer of O in hcp hollows (2×2)", "note": "2p3/2 of Cl, bonded to 3 Ru of the surface; its sort is unchecked against measurements", "r²SCAN": 198.55, "RPBE": 198.62, "PBEsol": 198.68}], "agreement": {"margin": 0.1, "all methods": {"on_each_member's_sign": {"agree": 2, "disagree": 0}, "on_each_pair's_order": {"agree": 1, "disagree": 0}}, "RPBE against r²SCAN": {"on_each_member's_sign": {"agree": 2, "disagree": 0}, "on_each_pair's_order": {"agree": 1, "disagree": 0}, "mean_difference": 0.065, "mean_absolute_difference_as_percent_of_the_mean_size": 0.0, "mean_absolute_difference_in_changes_between_members_as_percent_of_their_mean_size": 2.7}, "PBEsol against r²SCAN": {"on_each_member's_sign": {"agree": 2, "disagree": 0}, "on_each_pair's_order": {"agree": 1, "disagree": 0}, "mean_difference": 0.125, "mean_absolute_difference_as_percent_of_the_mean_size": 0.1, "mean_absolute_difference_in_changes_between_members_as_percent_of_their_mean_size": 2.7}}}, {"quantity": "shift from free SiMe3Cl's Cl bonded to Si, in eV", "methods_and_checks": ["Plane-wave PAW DFT in VASP 6.6.1, as the difference of total energies with and without a core hole, corrected on a surface for the hole's periodic images. Each functional takes the same structure, which r²SCAN+rVV10 in our DFT code relaxed, mostly from a learned potential's proposal. Each element's binding energies are tied to one measured line, so the functionals' agreement on their size shows little, and it's their changes between members that test them. The runs have a frozen core, and on our test molecules r²SCAN's 2p shifts of Al, Si, P and S were on average 6 to 7% larger than all-electron PySCF's, by up to 0.6 eV, and some metals' were off by as large a share or more. A small shift whose initial- and final-state parts nearly cancel can be off by a larger one. A member with unlike atoms of an element gives the sort that its note names. Unless the quantity names an element, that atom can be of another element from one member to the next, as the one that binds comes first. Outside metals each face has its own zero, its vacuum level, so a change of binding energy between faces includes that of their potentials, and spectra wouldn't show it as it stands. Members can differ in their site and coverage, and their own records have the known errors."], "members": [{"member": "bare Ru(0001)", "note": "2p3/2 of Cl, bonded to 3 Ru of the surface; counted from free SiMe3Cl's Cl bonded to Si; its sort is unchecked against measurements", "r²SCAN": -1.35, "RPBE": -1.41, "PBEsol": -1.11}, {"member": "Ru(0001), with a quarter layer of O in hcp hollows (2×2)", "note": "2p3/2 of Cl, bonded to 3 Ru of the surface; counted from free SiMe3Cl's Cl bonded to Si; its sort is unchecked against measurements", "r²SCAN": -1.56, "RPBE": -1.61, "PBEsol": -1.34}], "agreement": {"margin": 0.1, "all methods": {"on_each_member's_sign": {"agree": 2, "disagree": 0}, "on_each_pair's_order": {"agree": 1, "disagree": 0}}, "RPBE against r²SCAN": {"on_each_member's_sign": {"agree": 2, "disagree": 0}, "on_each_pair's_order": {"agree": 1, "disagree": 0}, "mean_difference": -0.055, "mean_absolute_difference_as_percent_of_the_mean_size": 3.8, "mean_absolute_difference_in_changes_between_members_as_percent_of_their_mean_size": 4.8}, "PBEsol against r²SCAN": {"on_each_member's_sign": {"agree": 2, "disagree": 0}, "on_each_pair's_order": {"agree": 1, "disagree": 0}, "mean_difference": 0.23, "mean_absolute_difference_as_percent_of_the_mean_size": 15.8, "mean_absolute_difference_in_changes_between_members_as_percent_of_their_mean_size": 9.5}}}, {"quantity": "C 1s binding energy from the Fermi level, in eV", "methods_and_checks": ["Plane-wave PAW DFT in VASP 6.6.1, as the difference of total energies with and without a core hole, corrected on a surface for the hole's periodic images. Each functional takes the same structure, which r²SCAN+rVV10 in our DFT code relaxed, mostly from a learned potential's proposal. Each element's binding energies are tied to one measured line, so the functionals' agreement on their size shows little, and it's their changes between members that test them. The runs have a frozen core, and on our test molecules r²SCAN's 2p shifts of Al, Si, P and S were on average 6 to 7% larger than all-electron PySCF's, by up to 0.6 eV, and some metals' were off by as large a share or more. A small shift whose initial- and final-state parts nearly cancel can be off by a larger one. A member with unlike atoms of an element gives the sort that its note names. Unless the quantity names an element, that atom can be of another element from one member to the next, as the one that binds comes first. Outside metals each face has its own zero, its vacuum level, so a change of binding energy between faces includes that of their potentials, and spectra wouldn't show it as it stands. Members can differ in their site and coverage, and their own records have the known errors."], "members": [{"member": "bare Ru(0001)", "note": "1s of C in C3H9Si, bonded to 3 H and Si, and to Ru of the surface; its sort is unchecked against measurements", "r²SCAN": 283.61, "RPBE": 283.64, "PBEsol": 283.64}, {"member": "Ru(0001), with a quarter layer of O in hcp hollows (2×2)", "note": "1s of C in C3H9Si, bonded to 3 H and Si; its sort is unchecked against measurements", "r²SCAN": 283.82, "RPBE": 283.95, "PBEsol": 283.85}], "agreement": {"margin": 0.1, "all methods": {"on_each_member's_sign": {"agree": 2, "disagree": 0}, "on_each_pair's_order": {"agree": 1, "disagree": 0}}, "RPBE against r²SCAN": {"on_each_member's_sign": {"agree": 2, "disagree": 0}, "on_each_pair's_order": {"agree": 1, "disagree": 0}, "mean_difference": 0.08, "mean_absolute_difference_as_percent_of_the_mean_size": 0.0, "mean_absolute_difference_in_changes_between_members_as_percent_of_their_mean_size": 47.6}, "PBEsol against r²SCAN": {"on_each_member's_sign": {"agree": 2, "disagree": 0}, "on_each_pair's_order": {"agree": 1, "disagree": 0}, "mean_difference": 0.03, "mean_absolute_difference_as_percent_of_the_mean_size": 0.0, "mean_absolute_difference_in_changes_between_members_as_percent_of_their_mean_size": 0.0}}}, {"quantity": "shift from free SiMe3Cl's C bonded to 3 H and Si, in eV", "methods_and_checks": ["Plane-wave PAW DFT in VASP 6.6.1, as the difference of total energies with and without a core hole, corrected on a surface for the hole's periodic images. Each functional takes the same structure, which r²SCAN+rVV10 in our DFT code relaxed, mostly from a learned potential's proposal. Each element's binding energies are tied to one measured line, so the functionals' agreement on their size shows little, and it's their changes between members that test them. The runs have a frozen core, and on our test molecules r²SCAN's 2p shifts of Al, Si, P and S were on average 6 to 7% larger than all-electron PySCF's, by up to 0.6 eV, and some metals' were off by as large a share or more. A small shift whose initial- and final-state parts nearly cancel can be off by a larger one. A member with unlike atoms of an element gives the sort that its note names. Unless the quantity names an element, that atom can be of another element from one member to the next, as the one that binds comes first. Outside metals each face has its own zero, its vacuum level, so a change of binding energy between faces includes that of their potentials, and spectra wouldn't show it as it stands. Members can differ in their site and coverage, and their own records have the known errors."], "members": [{"member": "bare Ru(0001)", "note": "1s of C in C3H9Si, bonded to 3 H and Si, and to Ru of the surface; counted from free SiMe3Cl's C bonded to 3 H and Si; its sort is unchecked against measurements", "r²SCAN": -1.49, "RPBE": -1.6, "PBEsol": -1.38}, {"member": "Ru(0001), with a quarter layer of O in hcp hollows (2×2)", "note": "1s of C in C3H9Si, bonded to 3 H and Si; counted from free SiMe3Cl's C bonded to 3 H and Si; its sort is unchecked against measurements", "r²SCAN": -1.11, "RPBE": -1.14, "PBEsol": -1.04}], "agreement": {"margin": 0.1, "all methods": {"on_each_member's_sign": {"agree": 2, "disagree": 0}, "on_each_pair's_order": {"agree": 1, "disagree": 0}}, "RPBE against r²SCAN": {"on_each_member's_sign": {"agree": 2, "disagree": 0}, "on_each_pair's_order": {"agree": 1, "disagree": 0}, "mean_difference": -0.07, "mean_absolute_difference_as_percent_of_the_mean_size": 5.4, "mean_absolute_difference_in_changes_between_members_as_percent_of_their_mean_size": 21.1}, "PBEsol against r²SCAN": {"on_each_member's_sign": {"agree": 2, "disagree": 0}, "on_each_pair's_order": {"agree": 1, "disagree": 0}, "mean_difference": 0.09, "mean_absolute_difference_as_percent_of_the_mean_size": 6.9, "mean_absolute_difference_in_changes_between_members_as_percent_of_their_mean_size": 10.5}}}, {"quantity": "shift from the substrate's own line, of a surface atom that the species has changed, in eV", "methods_and_checks": ["Plane-wave PAW DFT in VASP 6.6.1, as the difference of total energies with and without a core hole, corrected on a surface for the hole's periodic images. Each functional takes the same structure, which r²SCAN+rVV10 in our DFT code relaxed, mostly from a learned potential's proposal. Each element's binding energies are tied to one measured line, so the functionals' agreement on their size shows little, and it's their changes between members that test them. The runs have a frozen core, and on our test molecules r²SCAN's 2p shifts of Al, Si, P and S were on average 6 to 7% larger than all-electron PySCF's, by up to 0.6 eV, and some metals' were off by as large a share or more. A small shift whose initial- and final-state parts nearly cancel can be off by a larger one. A member with unlike atoms of an element gives the sort that its note names. Unless the quantity names an element, that atom can be of another element from one member to the next, as the one that binds comes first. Outside metals each face has its own zero, its vacuum level, so a change of binding energy between faces includes that of their potentials, and spectra wouldn't show it as it stands. Members can differ in their site and coverage, and their own records have the known errors."], "members": [{"member": "bare Ru(0001)", "note": "3d5/2 of surface Ru bonded to 9 Ru, and to Cl of the species; its sort is unchecked against measurements", "r²SCAN": -0.28, "RPBE": -0.27, "PBEsol": -0.24}, {"member": "Ru(0001), with a quarter layer of O in hcp hollows (2×2)", "note": "3d5/2 of surface Ru bonded to 9 Ru, and to Cl of the species; its sort is unchecked against measurements", "r²SCAN": -0.36, "RPBE": -0.34, "PBEsol": -0.31}], "agreement": {"margin": 0.1, "all methods": {"on_each_member's_sign": {"agree": 2, "disagree": 0}, "on_each_pair's_order": {"agree": 0, "disagree": 0, "too_close_to_tell": 1}}, "RPBE against r²SCAN": {"on_each_member's_sign": {"agree": 2, "disagree": 0}, "on_each_pair's_order": {"agree": 0, "disagree": 0, "too_close_to_tell": 1}, "mean_difference": 0.015, "mean_absolute_difference_as_percent_of_the_mean_size": 4.7, "mean_absolute_difference_in_changes_between_members_as_percent_of_their_mean_size": null}, "PBEsol against r²SCAN": {"on_each_member's_sign": {"agree": 2, "disagree": 0}, "on_each_pair's_order": {"agree": 0, "disagree": 0, "too_close_to_tell": 1}, "mean_difference": 0.045, "mean_absolute_difference_as_percent_of_the_mean_size": 14.1, "mean_absolute_difference_in_changes_between_members_as_percent_of_their_mean_size": null}}}]}